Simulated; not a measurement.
{"material": "amorphous Ge₃₂Sb₃₀Se₁₉Te₁₉", "family": "selector and phase-change alloys", "design": {"base": "Ge", "second": "Se", "second_percent": 19, "third": "Te", "third_percent": 19, "fourth": "Sb", "fourth_percent": 30}, "nominal_atomic_percent": {"Ge": 32.0, "Sb": 30.0, "Se": 19.0, "Te": 19.0}, "method": "One cell of this glass, which learned potentials quenched from the melt and DFT then relaxed. One cell's values scatter about the glass's. The melts were cooled under a load, which was chosen to bring six trial glasses near their measured densities. So fast a quench leaves more disorder than a real glass has, and the composition may really crystallise or unmix. VASP then calculated the cells in r²SCAN+rVV10 at one k-point, without spin. A cell counts as relaxed if no force is over 0.15 eV/Å. A learned potential proposes how the ions follow a strain or a field, and directions in which it slides are pinned. That can leave one cell's modulus a fifth too high. The moduli are Voigt's averages, an upper bound. Neighbours are counted within 0.4 Å of the sum of their covalent radii but not across four-membered rings, and their means are over the atoms. The mean bond length averages each kind of bond's median. The formation energy is from the elements' crystals and molecules, whose runs had their own cutoff and k-meshes, with no correction. The electrons' responses are plain r²SCAN's. The spectrum is of independent electrons on a finer mesh, with the empty bands raised by HSE06's shift. Tauc's line is fitted where α is 100,000 to 400,000 per cm. The index is at 1550 nm, from that spectrum alone. The index leaves out the defects' absorption, below the Tauc gap or under 0.25 eV in r²SCAN. A nearly gapless cell's index can be a fifth from the others'.", "check_against_measurements": {"summary": "Against measurements on chalcogenide films and glasses, this method's mean error, and its root-mean-square error in a change, were: density 3% low and 4% (32 cases, and 1 with no value); Young's modulus 14% low and 20% (32 cases); index 7% high and 11% (18 cases); dielectric constant κ 4% high and 24% (8 cases, and 2 with no value); Tauc gap 22% low and 29% (27 cases). Over amorphous materials of all sorts, they were 1% high and 2% for 50 bond lengths, and 1% high and 13% for 53 coordination numbers. Between like materials the Tauc gap did no better than predicting no change. There were too few cases to judge dielectric constant κ. No formation energy or thermal conductivity was compared.", "properties": {"density": {"bar": "met", "least_change_taken_as_resolved": "10%"}, "Young's modulus": {"bar": "missed, with an error in a change of 20%, against a bar of 13% and 44% for predicting no change", "least_change_taken_as_resolved": "22%"}, "refractive index": {"bar": "missed, with an error in a change of 11%, against a bar of 3.5% and 22% for predicting no change", "least_change_taken_as_resolved": "13%"}, "mean bond length": {"bar": "missed, with an error in a change of 2.7% among films, against a bar of 2% and 22% for predicting no change", "least_change_taken_as_resolved": "4%"}, "mean coordination number": {"bar": "missed, with an error in a change of 13% (15% among films), against a bar of 10% and 69% for predicting no change", "least_change_taken_as_resolved": "17%"}}, "failed": {"Tauc gap, between like materials": "an error in a change of 29%, against a bar of 9% and 24% for predicting no change"}}, "atoms_in_the_cell": {"Ge": 32, "Sb": 30, "Se": 19, "Te": 19}, "density_g_per_cm3": 5.589, "youngs_modulus_gpa": 33.735, "mean_coordination": 3.02, "mean_bond_length_angstrom": 2.681, "formation_energy_ev_per_atom": 0.009, "bulk_modulus_gpa": 24.272, "shear_modulus_gpa": 13.299, "failures": [], "structure_from_the_learned_potential": {"cubic_cell_side_angstrom": 14.284, "positions_angstrom": {"Ge": [[13.862, 5.939, 5.982], [6.368, 8.728, 6.246], [7.916, 5.839, 11.092], [7.27, 13.909, 2.838], [12.371, 9.22, 14.033], [8.062, 10.528, 6.354], [11.011, 4.085, 11.063], [8.199, 2.461, 13.657], [2.48, 13.5, 11.901], [9.18, 12.892, 9.383], [7.97, 5.801, 3.318], [7.779, 6.773, 5.634], [14.011, 11.345, 11.629], [8.843, 11.125, 0.543], [0.048, 1.871, 10.853], [6.734, 7.129, 1.578], [3.12, 13.341, 6.226], [7.428, 1.418, 11.39], [6.564, 10.661, 13.869], [4.379, 6.331, 1.942], [0.564, 1.566, 4.788], [10.27, 2.226, 0.895], [11.774, 11.492, 5.489], [7.799, 14.195, 7.795], [4.73, 14.113, 0.549], [5.327, 5.673, 8.796], [13.969, 5.481, 8.453], [1.042, 8.459, 9.415], [1.767, 5.123, 9.813], [11.381, 8.18, 2.792], [10.424, 5.897, 3.211], [8.382, 13.344, 11.683]], "Sb": [[4.078, 0.696, 3.079], [2.384, 7.716, 7.204], [1.352, 8.62, 3.073], [0.541, 4.351, 2.22], [1.051, 9.749, 13.3], [9.232, 2.095, 7.444], [6.614, 3.474, 3.092], [13.788, 7.04, 1.611], [7.145, 4.645, 7.158], [10.408, 12.736, 13.366], [1.416, 11.094, 9.45], [5.977, 8.112, 13.327], [1.076, 6.795, 13.437], [4.584, 9.274, 4.316], [0.316, 13.463, 6.551], [13.827, 8.697, 5.461], [12.767, 7.576, 9.593], [5.423, 0.53, 8.916], [0.781, 11.1, 1.612], [12.203, 0.566, 1.951], [10.214, 7.605, 6.526], [14.06, 2.048, 0.286], [9.925, 9.744, 4.537], [1.894, 10.243, 6.179], [6.761, 12.756, 5.864], [4.791, 12.1, 7.931], [11.741, 0.766, 6.7], [11.291, 5.064, 5.583], [3.308, 10.921, 11.75], [12.71, 11.206, 7.981]], "Se": [[6.662, 11.641, 11.664], [3.895, 0.875, 12.862], [13.709, 12.407, 4.305], [3.627, 12.574, 3.965], [12.541, 2.113, 4.084], [3.416, 4.389, 8.244], [9.14, 12.257, 2.635], [1.443, 0.913, 2.552], [7.128, 14.27, 0.359], [5.714, 4.979, 11.039], [12.487, 11.104, 1.422], [6.791, 9.223, 2.818], [3.259, 8.109, 0.85], [1.555, 3.697, 11.663], [2.515, 7.182, 10.854], [9.171, 4.809, 12.805], [9.579, 1.94, 10.098], [10.255, 13.338, 5.478], [6.47, 3.736, 0.489]], "Te": [[9.458, 10.4, 8.57], [1.941, 0.283, 9.57], [1.424, 4.225, 5.061], [4.323, 1.432, 6.395], [4.09, 6.47, 4.532], [8.005, 8.383, 11.368], [5.015, 8.335, 8.546], [9.238, 5.477, 8.878], [11.447, 10.601, 11.762], [13.001, 3.105, 8.764], [11.768, 2.025, 12.746], [11.764, 13.589, 9.299], [12.691, 6.501, 12.18], [11.35, 4.618, 1.163], [0.177, 13.481, 13.193], [4.352, 11.535, 0.69], [9.838, 8.587, 0.584], [8.827, 1.813, 3.513], [3.199, 4.115, 1.195]]}}, "structure_relaxed_by_dft": {"cubic_cell_side_angstrom": 14.329, "positions_angstrom": {"Ge": [[13.992, 6.049, 6.027], [6.354, 8.751, 6.271], [7.879, 5.714, 11.194], [7.256, 13.926, 2.812], [12.427, 9.241, 13.995], [8.029, 10.576, 6.468], [11.038, 4.155, 11.091], [8.265, 2.506, 13.718], [2.404, 13.521, 11.906], [9.211, 12.934, 9.369], [8.074, 5.856, 3.328], [7.848, 6.837, 5.639], [14.035, 11.322, 11.681], [8.899, 11.18, 0.58], [14.315, 1.856, 10.886], [6.793, 7.146, 1.57], [3.118, 13.445, 6.174], [7.477, 1.405, 11.472], [6.636, 10.712, 13.891], [4.4, 6.269, 1.945], [0.572, 1.594, 4.791], [10.275, 2.217, 0.989], [11.763, 11.554, 5.535], [7.724, 14.283, 7.894], [4.715, 14.135, 0.483], [5.329, 5.576, 8.838], [14.026, 5.514, 8.491], [1.055, 8.457, 9.501], [1.761, 5.09, 9.863], [11.498, 8.335, 2.83], [10.536, 6.017, 3.231], [8.464, 13.378, 11.697]], "Sb": [[3.953, 0.79, 2.976], [2.444, 7.685, 7.29], [1.407, 8.574, 3.043], [0.238, 4.357, 2.252], [1.017, 9.699, 13.347], [9.214, 2.135, 7.487], [6.649, 3.551, 3.141], [13.812, 7.106, 1.512], [7.187, 4.659, 7.144], [10.462, 12.762, 13.394], [1.36, 11.099, 9.494], [5.973, 8.135, 13.381], [1.192, 6.712, 13.517], [4.586, 9.274, 4.269], [0.301, 13.479, 6.577], [14.029, 8.832, 5.441], [12.829, 7.605, 9.649], [5.28, 0.596, 8.965], [0.868, 11.075, 1.622], [12.292, 0.586, 1.926], [10.277, 7.684, 6.594], [14.128, 2.096, 0.197], [9.896, 9.775, 4.602], [2.152, 10.25, 6.229], [6.728, 12.807, 5.949], [4.736, 12.182, 7.991], [11.802, 0.808, 6.753], [11.422, 5.214, 5.607], [3.235, 10.933, 11.795], [12.885, 11.254, 7.969]], "Se": [[6.702, 11.7, 11.695], [3.922, 0.822, 12.809], [13.749, 12.39, 4.329], [3.595, 12.688, 3.911], [12.598, 2.149, 4.052], [3.39, 4.337, 8.256], [9.168, 12.315, 2.662], [1.38, 0.93, 2.485], [7.105, 14.311, 0.325], [5.698, 4.802, 11.075], [12.622, 11.083, 1.39], [6.938, 9.232, 2.748], [3.379, 8.115, 0.803], [1.547, 3.618, 11.694], [2.573, 7.14, 10.911], [9.225, 4.8, 12.926], [9.58, 2.006, 10.139], [10.278, 13.446, 5.502], [6.476, 3.71, 0.523]], "Te": [[9.27, 10.419, 8.749], [1.833, 0.188, 9.519], [1.422, 4.287, 5.102], [4.489, 1.431, 6.273], [4.142, 6.488, 4.57], [8.065, 8.251, 11.48], [5.033, 8.288, 8.601], [9.188, 5.591, 8.937], [11.421, 10.638, 11.765], [12.993, 3.159, 8.825], [11.825, 2.094, 12.748], [11.838, 13.591, 9.283], [12.807, 6.523, 12.255], [11.378, 4.63, 1.186], [0.084, 13.601, 13.146], [4.419, 11.547, 0.72], [9.89, 8.647, 0.634], [8.838, 1.838, 3.487], [3.042, 4.166, 1.202]]}}, "run_times": ["melt and quench on a learned NEP in LAMMPS, and an anneal on PET-MAD-S 1.6, 6 runs (100 atoms): 1,078 to 1,166 s each on 4 vCPUs (AMD EPYC).", "r²SCAN+rVV10 relaxation in VASP, 6 runs (100 atoms): 476 to 1,436 s each on 16 vCPUs (AMD EPYC, Intel Xeon).", "r²SCAN response to a field in VASP (100 atoms): 3,689 s on 16 vCPUs (AMD EPYC).", "r²SCAN+rVV10 force constants in VASP (100 atoms): 466 s on 16 vCPUs (Intel Xeon).", "r²SCAN+rVV10 elastic constants in VASP, 6 runs (100 atoms): 625 to 1,581 s each on 16 vCPUs (AMD EPYC, Intel Xeon).", "HSE06 levels in VASP, 4 runs (100 atoms): 151 to 198 s each on 16 vCPUs (AMD EPYC, Intel Xeon).", "r²SCAN optical spectrum in VASP, 4 runs (100 atoms): 442 to 545 s each on 16 vCPUs (AMD EPYC, Intel Xeon).", "r²SCAN response to a field in VASP, with no result, 3 runs: 76 to 94 s each on 16 vCPUs (AMD EPYC, Intel Xeon)."]}